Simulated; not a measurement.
{"formula": "Pb2CdO2BrCl", "space_group": "Cm", "property": "refractive index and optical absorption", "method": {"name": "r²SCAN+rVV10 by independent particles, moved to HSE06's gap, without excitons, local fields, phonons or spin–orbit coupling", "program": "dft", "known_error": "In our tests on 54 crystals with direct gaps over 1.2 eV, it missed the refractive index measured below the gap by 3% on average, while Abbe numbers were about a quarter too high, and absorption near the edge was often only half the measured."}, "notes": ["Local fields would lower the index and the absorption most for light polarised perpendicular to its layers. In our tests on four layered semiconductors, that index less the one within the layers was 0.2 to 0.6 too high, so a large birefringence may be half the real one, and a small one many times too small or of the wrong sign. If p, d or f levels of Pb form a band edge, spin–orbit coupling mixes them, which can brighten a weak or forbidden transition, though not one that parity forbids, and can shrink the spread between polarisations.", "The onsets share the error of HSE06's gap. In our tests on 150 semiconductors to which it gave 1 to 4 eV, HSE06 missed the measured gap by 0.3 eV on average, and was up to about 1 eV too narrow in ionic ones.", "In our tests on five halides of Tl or Pb, HSE06's gap with the coupling was 0.4 to 1.0 eV narrower than the measured one.", "Coordinates of k are in the reciprocal axes of the conventional cell.", "The remaining notes are on the crystal's structure and ground state.", "The gap in r²SCAN+rVV10 is typically 20 to 30% too narrow, by our tests.", "With spin–orbit coupling a gap in r²SCAN+rVV10 is usually too narrow, so it needn't be nearer the real one than the gap without."], "caution": "Some of these results are doubtful; see the notes after them.", "values": {"refractive_index_at_long_wavelengths": 2.18, "electronic_permittivity": 4.75, "refractive_index_at_589_nm": 2.27, "refractive_index_at_589_nm_by_polarisation": {"at 57° from c": 2.23, "at 24° from a": 2.27, "along b": 2.29}, "birefringence_at_long_wavelengths": 0.06, "birefringence_at_589_nm": 0.062, "abbe_number": 18, "onset_of_direct_absorption_at_1_per_μm_eV": 3.41, "onset_above_band_gap_eV": 0.22, "onset_of_direct_absorption_at_10_per_μm_eV": 4.34, "direct_absorption_at_589_nm_per_μm": 0, "efficiency_of_an_ideal_solar_cell_0.5_μm_thick_by_direct_absorption_percent": 1.4}, "structure": {"cell": {"a": 12.331, "b": 3.843, "c": 7.852, "beta": 123.59}, "sites": [["Pb", "2a", 0, 0, 0], ["Pb", "2a", 0.3681, 0, 0.53], ["Cd", "2a", 0.1816, 0, 0.7551], ["O", "2a", 0.3782, 0, 0.8304], ["O", "2a", 0.9896, 0, 0.6967], ["Br", "2a", 0.7569, 0, 0.0743], ["Cl", "2a", 0.617, 0, 0.4683]], "relaxed_in": "r²SCAN+rVV10", "starting_structure": "a calculated one from the Open Quantum Materials Database"}, "ground_state": {"method": "r²SCAN+rVV10", "program": "dft", "energy_above_hull_meV_per_atom": 2, "magnetic_order": "none"}, "notes_on_the_results": {"notes": ["Every transition is moved up by 0.58 eV, which makes the least direct gap 3.39 eV, as in HSE06. The band gap in HSE06 is 3.19 eV, and without phonons nothing is absorbed between the two.", "The transition across r²SCAN+rVV10's least direct gap, at a point near k = (1.05, 0, −0.29), is weak: its Kane energy 2|p|²/m is 0.66 eV, as a mean over polarisations. The first transition at that point whose mean Kane energy is 1 eV or more lies 0.94 eV higher.", "Some polarisation reaches 1 per μm at 3.39 eV, and at 4.06 eV all of them do, a spread of 0.67 eV. The first polarisation lies at 50° from a and the last along b, 90° apart.", "Up to 10 eV, the mean ε₂, smoothed by 0.1 eV, has peaks of 6.6 at 6.3 eV and 5.9 at 7.3 eV.", "Sunlight (AM1.5G) offers 1.1 mA/cm² above the band gap of 3.19 eV, of which a film 500 nm thick on a mirror, with no reflection at its front, absorbs 0.5 by direct transitions. With only the radiative loss of a perfect absorber with that gap, a film's efficiency would be 1.4%.", "Spin–orbit coupling, which is left out, narrows the least direct gap by 0.19 eV, and may move the onsets by as much."]}, "run_times": {"this_property": ["HSE06 single point with band energies (7 atoms, 72 k-points, bands at 4 k-points): 26 s on 16 vCPUs (Intel Xeon).", "r²SCAN+rVV10 single point with independent-particle optics (7 atoms, 120 k-points, 60-point k-mesh for the optics, 67 bands, k·p interpolation between the k-points): 44 s on 4 vCPUs (Intel Xeon).", "r²SCAN+rVV10 single point with independent-particle optics (7 atoms, 120 k-points, 1 k-point for the optics, 14 empty bands): 21 s on 4 vCPUs (AMD EPYC).", "Together these used 11 vCPU-minutes."]}}